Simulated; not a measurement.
{"formula": "NiSbSe", "space_group": "Pmn2_1", "property": "band gap", "method": {"name": "HSE06, without phonons or spin–orbit coupling", "program": "dft", "known_error": "In our tests HSE06 left no gap in two magnets that are measured to have one of about 1 eV or more."}, "notes": ["The calculation keeps the crystal's symmetry, so it could miss a gap that needs orbitals or charges to order, or atoms to pair."], "caution": "Some of these results are doubtful; see the notes after them.", "structure": {"cell": {"a": 3.799, "b": 5.078, "c": 6.083}, "sites": [["Ni", "2a", 0, 0.2354, 0], ["Sb", "2a", 0, 0.4673, 0.3699], ["Se", "2a", 0, 0.0397, 0.6338]], "relaxed_in": "r²SCAN", "starting_structure": "a calculated one from the Alexandria database"}, "values": {"band_gap_eV": 0.0, "sizes_of_the_largest_moments_within_atomic_spheres_μB": {"Ni": 0.98}}, "ground_state": {"method": "r²SCAN", "program": "dft", "energy_above_hull_meV_per_atom": 0, "band_gap_eV": 0.0, "band_gap_with_spin_orbit_eV": 0.0, "magnetic_order": "ferromagnetic", "kind_of_order_is_decided_in_this_method": false}, "notes_on_the_results": {"notes": ["It isn't counted as a half-metal in HSE06: the minority spin has a gap of 0.60 eV, but the Fermi level lies at or beyond its upper edge.", "HSE06's run for the gap ends with other moments than the ground state's: the net moment per formula unit goes from 0.27 to 0.98 μB.", "The remaining notes are on the crystal's structure and ground state.", "The magnetic order is undecided, since the lowest states are too close to rank with confidence. DFT often gives a metal weak moments that the real one lacks, so this one's may not be real."]}, "run_times": {"this_property": ["HSE06 single point with band energies, 2 runs (6 atoms, 180 k-points, bands at 9 k-points, spin-polarised): 61 to 63 s each on 16 vCPUs (AMD EPYC).", "PBEsol+U single point, 6 runs (6 atoms, 24 k-points, spin-polarised): 7 to 9 s each on 4 vCPUs (AMD EPYC), summing to 48 s.", "PBEsol+U search for the lowest filling of the orbitals (6 atoms, 24 k-points, spin-polarised, light settings): 50 s on 4 vCPUs (AMD EPYC).", "Together these used 40 vCPU-minutes."]}}